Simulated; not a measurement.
{"property": "adsorption energy", "adsorbate": "Sn(OMe)4", "adsorbate_name": "tetramethoxotin", "adsorbate_formula": "C4H12O4Sn", "surface": "bare Cu(111)", "series": ["Adsorption of compounds of Sn on bare Cu(111), changing the ligands", "Adsorption of the compounds M(OMe)4 on bare Cu(111), changing the central atom M", "Adsorption of Sn(OMe)4 on the metals, nitrides and oxides that meet in selective deposition, changing the surface"], "definition": "The energy of the slab with one adsorbate, less those of the relaxed clean slab and the free adsorbate, so that a negative one means binding. It has no zero-point, thermal or spin–orbit term.", "method": "Plane-wave PAW DFT, with a dipole correction and Gaussian smearing of 0.2 eV, extrapolated to none. r²SCAN+rVV10 relaxed the slabs at a cutoff of 570 eV with a shifted 2×2 mesh, and their energies are single points with a shifted 4×4 mesh. rev-vdW-DF2 and vdW-DF2 each relaxed the lowest structure and its references again, with no search of its own (so a looser form may be lower in it) and with the slab scaled to its own lattice, at 510 eV (570 for vdW-DF2). The free adsorbate is in a box, at Γ with 0.01 eV of smearing, relaxed from a conformer that the learned potential OrbMol chose. The DFT code's cutoffs are the middle of a smooth edge, and its single points have its search for lower electronic states. The slab's runs have no spin.", "slab": "The slab was cut from the bulk crystal, with 4 atomic layers. The lowest 2 are held at the bulk's places. Its cell has 64 Cu, and one adsorbate on one side, which is 1.14 per nm².", "search": "The learned potential PET-MAD with D3 and another learned potential proposed poses from 240 starts and 48 further moves. DFT took a few steps in 10 trials, and went on to relax 3. The search was for the whole molecule, and didn't look for its reactions, whose products may lie much lower. Starts were put in contact, so a barrier may lie between the gas and a structure here.", "known_errors": "Against 16 measured energies of NH₃ and small organic molecules on Cu, Ag, Au and Pt, r²SCAN+rVV10 failed our check. It missed them by 0.22 eV on average (31% of their mean), always binding too strongly, and changes between like cases by 0.22 eV (42%). The other methods' errors in the energies were 11% in rev-vdW-DF2, 34% in vdW-DF2 and 55% in RPBE (4 cases). None of those adsorbates had Sn. Against the RPA on its own structures, on Cu, Ru, Mo and TiN, r²SCAN+rVV10 bound molecules more strongly by 0.42 eV on average (44%, in 38 cases), and atoms and radicals by 0.45 eV (12%, in 17). rev-vdW-DF2 did so by 21% and 13%. In 70 random cases, two searches that were at least as thorough as this one differed by over 0.05 eV in five (by up to 1.2 eV, or about 50%), and in a sixth only one of them found a minimum with the molecule whole. So a lower structure is missed in a few per cent or more. In 25 cases, 1.3 to 2 times the area moved the energy by 0.02 eV on average (1%), and 0.19 at most. On ten metallic faces two more held layers moved CO's and O's energies by 0.06 eV on average (2%), and by 0.13 at most.", "doubts": ["Some of these results are doubtful; see the notes after them."], "adsorption_energy_eV": {"r²SCAN+rVV10": -2.94, "rev-vdW-DF2": -2.46, "vdW-DF2": null}, "why_null": {"vdW-DF2": "It didn't keep this form in that functional. It is split into C3H9O3Sn (bonded to the surface's Cu) and CH3O (bonded to the surface's Cu). Within the adsorbate 1 Sn–O bond opened."}, "agreement": "The 2 functionals agree on the sign. They span 0.48 eV, or 16% of r²SCAN+rVV10's value.", "in_r²SCAN+rVV10": {"geometry": {"about": "A bond here is a distance within 0.4 Å of the sum of two covalent radii, or 0.3 Å with H.", "binding": "Its Sn is bonded to 1 Cu of the surface; 2 of its O are each bonded to 1 Cu of the surface; 1 of its O is bonded to 2 Cu of the surface.", "bonds_to_the_surface": {"adsorbate Sn (which had bonds to 4 O) to surface Cu": {"ang": [2.45], "bond_index_ICOBI": [0.32]}, "adsorbate O (which had bonds to 1 C and 1 Sn) to surface Cu": {"ang": [2.02, 2.03, 2.08, 2.15], "bond_index_ICOBI": [0.19, 0.17, 0.16, 0.14]}}, "height_of_its_lowest_O_over_the_outermost_Cu_ang": 1.79, "its_most_changed_bonds_free_and_adsorbed_ang": {"Sn–O": [[1.954, 2.334], [1.953, 2.158], [1.953, 2.077], [1.953, 1.978]]}, "largest_move_in_the_slab_but_for_H_ang": {"Cu": 0.2}, "shortest_distance_to_its_periodic_images_ang": 2.9}, "parts_of_the_energy_eV": {"straining_the_slab": 0.27, "straining_the_adsorbate": 2.71, "between_its_periodic_images_without_the_slab": -0.02, "joining_the_two_in_those_shapes": -5.9}, "rVV10's_term_within_the_whole_eV": -0.85, "bader_charges_e": {"net_on_the_adsorbate's_atoms": -0.85, "at_its_closest_bonds_before_and_after": {"adsorbate Sn (which had bonds to 4 O)": [2.44, 1.73], "adsorbate O (which had bonds to 1 C and 1 Sn)": [-1.17, -1.18], "surface Cu": [-0.03, -0.15]}}, "dipole_of_the_free_adsorbate_debye": 0.01, "work_function_clean_and_covered_eV": [4.93, 4.23], "d_band_centre_of_the_clean_site_from_the_fermi_level_eV": {"Cu": -2.61}, "other_relaxed_structures": [{"binding": "Its Sn is bonded to 1 Cu of the surface; 3 of its O are each bonded to 1 Cu of the surface.", "closest_bonds": ["adsorbate Sn (which had bonds to 4 O) to surface Cu, 2.47 Å", "adsorbate O (which had bonds to 1 C and 1 Sn) to surface Cu, 1.99 Å"], "energy_from_the_same_zero_eV": -2.89}], "structure": {"about": "In Å, from the slab's nearest atom, with z along the outward normal.", "cell_ang": [[10.07, 0.0, 0.0], [-5.035, 8.721, 0.0], [0.0, 0.0, 27.0]], "adsorbate": ["Sn 0.96 -2.09 2.13", "C 1.20 -5.37 2.70", "O 1.18 -4.36 1.68", "H 1.81 -5.03 3.54", "H 1.63 -6.31 2.30", "H 0.19 -5.58 3.05", "C 2.12 -1.57 4.78", "O 1.09 -2.26 4.10", "H 1.91 -1.62 5.85", "H 2.18 -0.51 4.50", "H 3.11 -2.02 4.61", "C -0.56 0.58 2.89", "O 0.36 -0.02 1.99", "H -1.55 0.12 2.81", "H -0.20 0.45 3.92", "H -0.64 1.65 2.68", "C -1.81 -3.33 2.82", "O -1.08 -2.42 2.01", "H -1.42 -3.31 3.84", "H -1.75 -4.36 2.43", "H -2.86 -3.03 2.83"], "nearest_atoms_of_the_slab": ["Cu 0.00 0.00 0.00", "Cu -1.29 -2.27 0.00", "Cu 0.03 -4.48 -0.04", "Cu 2.53 -4.43 0.00", "Cu 1.36 -2.18 -0.28", "Cu 1.26 -6.67 -0.16", "Cu -2.53 -4.46 -0.13", "Cu -1.26 2.14 -0.14", "Cu 2.57 -0.05 -0.12", "Cu -2.53 -0.07 -0.13", "Cu 1.28 2.14 -0.12", "Cu -3.79 -2.26 -0.13", "Cu -1.25 -6.62 -0.13", "Cu 3.80 -2.23 -0.10", "Cu 0.02 -8.80 -0.12", "Cu 1.27 -3.71 -2.14", "Cu 0.01 4.29 -0.11"]}}, "as_the_other_functionals_relaxed_it": {"rev-vdW-DF2": {"lattice_longer_by_percent": 1.3, "bond_from_its_Sn_to_Cu_ang": 2.5}}, "orbital_levels_from_the_vacuum_eV": {"about": "An empty level within 1.2 eV of the vacuum is left out.", "r²SCAN+rVV10": {"free_adsorbate": {"highest_filled": -6.71, "lowest_empty": -2.23}}}, "notes_on_the_results": {"doubts": ["It counts as whole, but has 1 Sn–O bond stretched by over 18%, and so has gone part of the way to a reaction."]}, "runs_below": "They are those on the slab with its adsorbate, and any that ran out of memory. The references' had like inputs, and are left out with their warnings. The first steps were stopped after six on purpose, which the DFT code can call a failure.", "run_times": ["relaxations with a learned potential, and not DFT (85 atoms): 76 s on one shared H100.", "search for poses with the learned potential PET-MAD-S 1.6.0 and D3 (85 atoms): 1,174 s on 16 vCPUs (Intel Xeon).", "r²SCAN+rVV10 first steps from several poses in the DFT code, 3 runs (85 atoms): 591 to 1,099 s each on 8 vCPUs (AMD EPYC).", "r²SCAN+rVV10 relaxation, 3 runs (85 atoms): 99 to 163 s each on 8 vCPUs (AMD EPYC).", "r²SCAN+rVV10 single point, 3 runs (85 atoms): 225 to 825 s each on 16 vCPUs (AMD EPYC).", "rev-vdW-DF2 relaxation (85 atoms): 718 s on 8 vCPUs (AMD EPYC).", "rev-vdW-DF2 single point (85 atoms): 117 s on 16 vCPUs (AMD EPYC).", "vdW-DF2 relaxation (85 atoms): 1,151 s on 8 vCPUs (AMD EPYC).", "vdW-DF2 single point (85 atoms): 143 s on 16 vCPUs (Intel Xeon)."]}